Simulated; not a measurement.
{"formula": "Ti2VO4", "space_group": "Fdd2", "property": "band gap and magnetic moments under pressure", "method": {"name": "r²SCAN+U (U = 1.4 eV on Ti and 1 eV on V), from cells of slightly less and more volume with the shape and atoms relaxed, at 0 K", "program": "dft", "known_error": "In our tests of r²SCAN on nine mostly stiff crystals without moments, the gap's dE/d ln V was on average 1.0 eV from the measured one and its dE/dP 7 meV per GPa, though a soft crystal's error per GPa can be many times that, and those tests say nothing of a magnet's slopes."}, "notes": ["The remaining notes are on the crystal's structure and ground state.", "In our tests on oxides, the gap in r²SCAN with a U missed measured ones by 0.5 eV on average, and was about as often too wide as too narrow.", "r²SCAN+U can choose the wrong magnetic order, or give one to a crystal that really has none."], "caution": "Some of these results are doubtful; see the notes after them.", "structure": {"cell": {"a": 9.823, "b": 9.999, "c": 6.056}, "sites": [["Ti", "16b", 0.027, 0.2547, 0], ["V", "8a", 0, 0, 0.2346], ["O", "16b", 0.1025, 0.3315, 0.2665], ["O", "16b", 0.1226, 0.3312, 0.7272]], "relaxed_in": "r²SCAN+U (U = 1.4 eV on Ti and 1 eV on V)", "starting_structure": "a calculated one from the Alexandria database"}, "values": {"gap_slope_with_pressure_meV_per_GPa": 0.9, "gap_slope_with_log_volume_eV": -0.15, "least_direct_gap_slope_with_log_volume_eV": 2.41, "log_moment_slope_with_log_volume": 0.56, "hydrostatic_bulk_modulus_GPa": 171}, "ground_state": {"method": "r²SCAN+U", "program": "dft", "energy_above_hull_meV_per_atom": 49, "band_gap_eV": 0.62, "magnetic_order": "ferrimagnetic"}, "notes_on_the_results": {"notes": ["With 2% less and more volume (steps of 0.02 in ln V), and the shape and atoms relaxed, in the same magnetic order, the pressure changes by +3.57 and −3.27 GPa, which is a bulk modulus of 171 GPa. Each 1% of volume changes a by 0.25%, b by 0.54% and c by 0.21%.", "The r²SCAN+U gap changes by +6 meV when squeezed and by 0 meV when stretched, so dE/d ln V is −0.15 eV and dE/dP is 0.9 meV per GPa. The two sides differ, so that slope is rough.", "The least direct gap changes by −46 meV when squeezed and by +50 meV when stretched, so its dE/d ln V is 2.41 eV and its dE/dP is −14.1 meV per GPa.", "The integral of the spin density's size, which is 0.63 μB per atom, changes by −1.13% when squeezed and by +1.11% when stretched, so d ln m/d ln V is 0.56. The net moment doesn't change.", "A slope of under 1 eV in the volume is within the method's error, so even its sign is unsure.", "The remaining notes are on the crystal's structure and ground state.", "The lowest calculated mixture of competing phases rests on the fitted energy of V, with which that metal's compounds are usually off by 0.1 eV for each of its atoms, and seldom by over 0.3. Alloys and other metal-rich compounds of V are left out in r²SCAN+U, and one of them might lower the mixture."]}, "run_times": {"this_property": ["r²SCAN+U relaxation in a fixed cell, 6 runs (14 atoms, 256 k-points, spin-polarised): from 20 s (1 step) to 61 s (5 steps) on 16 vCPUs (AMD EPYC), summing to 3.9 min.", "r²SCAN+U single point with band energies, 3 runs (14 atoms, 256 k-points, bands at 54 k-points, spin-polarised): 18 to 20 s each on 16 vCPUs (AMD EPYC), summing to 58 s.", "Together these used 78 vCPU-minutes."]}}